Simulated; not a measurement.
{"formula": "RbCuPdSe5", "space_group": "P2_1/m", "property": "orbital make-up of the electronic states", "method": {"name": "r²SCAN, with Löwdin's projections of the states", "program": "our DFT code", "known_error": "In our tests on 61 crystals, our DFT code and VASP agreed within 0.05 eV on a centre and 1 point on a share nine times in ten, but another choice of orbitals often changes a share by 10 to 60% of itself, and typically moves a centre by 0.1 eV, or by 0.3 for an early metal's d and 0.7 for a metal's p."}, "notes": ["Our DFT code projects the states on free atoms' orbitals, made orthogonal by Löwdin's method, and our own script averages over energy, so counts and shares are approximate.", "A shell's centre is the mean energy of the middle 80% of its filled states, over all its element's atoms, and its marks are the means around their 10% and 90% points. Its count includes its share of the bonds, so a formally empty shell has one too.", "Energies are from the valence-band top, and states are counted down to −12 eV, or −17 for Rb 4p and Se 4p. A shell may have gaps between its marks, so its centre is a mean and needn't be a level. Weight in a distant band can pull a mark far out, and the centre too.", "The shares of the highest filled and the lowest empty state are means over any states that are degenerate with them. Those within 0.3 eV can differ, since a flatter band nearby can outweigh that state.", "The rest of the states lies in shells that aren't named, such as most elements' outer s, or in no orbital, as between the atoms. Most metals' empty p shells aren't projected on, so their neighbours' counts and shares take in part of that weight.", "These states are calculated without spin–orbit coupling, which would split Rb 4p and Se 4p.", "The remaining notes are on the crystal's structure and ground state.", "r²SCAN puts Cu's and Ag's filled d levels too high, so such a compound's gap is typically 0.6 to 1.1 eV too narrow, and can close."], "values": {"filled_shells": {"Rb 4p": {"electrons_per_atom": 6.0, "centre_eV": -10.78, "lower_mark_eV": -10.9, "upper_mark_eV": -10.7}, "Cu 3d": {"electrons_per_atom": 9.7, "centre_eV": -2.06, "lower_mark_eV": -3.6, "upper_mark_eV": -0.8}, "Pd 4d": {"electrons_per_atom": 9.1, "centre_eV": -2.43, "lower_mark_eV": -4.8, "upper_mark_eV": -1.0}, "Se 4p": {"electrons_per_atom": 4.4, "centre_eV": -3.23, "lower_mark_eV": -6.1, "upper_mark_eV": -0.6}}, "shares_within_0.3_eV_of_the_valence_band_top_percent": {"Se 4p": 65, "Cu 3d": 20, "Pd 4d": 11, "the rest": 5}, "shares_within_0.3_eV_of_the_conduction_band_bottom_percent": {"Se 4p": 64, "Pd 4d": 23, "Cu 3d": 2, "the rest": 11}, "shares_of_the_highest_filled_state_percent": {"Se 4p": 66, "Cu 3d": 25, "Pd 4d": 6, "the rest": 3}, "shares_of_the_lowest_empty_state_percent": {"Se 4p": 62, "Pd 4d": 23, "Cu 3d": 2, "the rest": 12}}, "structure": {"cell": {"a": 6.32, "b": 7.33, "c": 9.17, "beta": 102.49}, "sites": [["Rb", "2e", 0.2376, 0.25, 0.4496], ["Cu", "2e", 0.3942, 0.25, 0.8918], ["Pd", "2a", 0, 0, 0], ["Se", "2e", 0.5389, 0.25, 0.1538], ["Se", "2e", 0.7745, 0.25, 0.8645], ["Se", "2e", 0.788, 0.25, 0.6102], ["Se", "4f", 0.1937, 0.5094, 0.792]], "relaxed_in": "r²SCAN", "starting_structure": "a measured one from the Crystallography Open Database"}, "ground_state": {"method": "r²SCAN", "program": "our DFT code", "energy_above_hull_meV_per_atom": 0, "magnetic_order": "none"}, "notes_on_the_results": {"notes": ["The highest energy at which Rb 4p holds most of the states is −10.61 eV, and the next band begins 4.45 eV above that."]}, "run_times": {"this_property": ["Our DFT code, r²SCAN single point with density of states (16 atoms, 48 k-points, 504-point k-mesh for the density of states): 64 s on 16 vCPUs (AMD EPYC)."]}}